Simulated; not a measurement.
{"material": "Pnma HfSi(001) on I4₁/amd Sn(100)", "family": "joints between two conductors", "design": {"substrate": "Sn", "film": "HfSi", "fit": 1}, "method": "One abrupt interface between two stoichiometric slabs in vacuum, at 0 K, with the film strained to the substrate. Indices are on the axes of each space group's standard setting. Each crystal was relaxed beforehand in r²SCAN+rVV10 in VASP. The learned potential PET-MAD ranked its faces and endings, and with D3 chose the arrangement, and but for magnetic metals and some other magnets set the film's thinning and inner displacements and each slab's far face, which DFT holds as they are. r²SCAN+rVV10 in our DFT code (PAW, 480 eV, dipole correction) relaxed up to 6 Å on each side of the interface, and the same atoms of each slab alone, for up to three pairs of endings. The values are those of the pair with the highest work of separation less the cost of its two cuts, which is the potential's less what the bare slabs gain in DFT.", "check_against_measurements": {"summary": "The works were compared with published values for 30 pairs. The 6 pairs of solid elements, whose values rest on estimated surface energies, were 0.27 J/m² off (root mean square), but the 24 of a metal on a carbide, nitride or boride, mostly measured as liquid drops and then raised by 28% (the median by which the solid metals' calculated surface energies exceed their liquids' measured surface tensions), were 1.3 J/m² too high on average, and their differences hardly beat predicting none (1.15 against 1.26 J/m²). The work functions of 41 faces, nearly all of elements, were 0.31 eV off, and 0.11 eV too low on average. Works between other compounds, and the distance, are unchecked. About a fifth of the library was added after this comparison: most of its magnets, ordered alloys and semimetals, every crystal of over 24 atoms, and those with Pr, Nd or a noble gas.", "properties": {"work of separation": {"bar": "missed, with an error in a change of 1.18 J/m², against a bar of 0.45 and 1.44 for predicting no change", "least_change_taken_as_resolved": "1.45 J/m²"}, "contact potential": {"bar": "missed, with an error in a change of 0.41 eV, against a bar of 0.30 and 0.82 for predicting no change", "least_change_taken_as_resolved": "0.45 eV"}}}, "warnings": ["Nothing tests how far the two crystals would react in time, or whether this interface could be grown. Other faces, endings or oxygen contents can give very different values."], "caution": "Some of these results are doubtful; see the notes after them.", "substrate": {"formula": "Sn", "space_group": "I4_1/amd", "lattice_lengths_A": [5.836, 5.836, 3.185], "face": "(100)", "cells_in_the_ending": 1, "outer_planes_before_relaxing": "Sn₂, Sn₂ at 2.9 Å", "bare_work_function_eV": 4.07}, "film": {"formula": "HfSi", "space_group": "Pnma", "lattice_lengths_A": [6.853, 3.761, 5.218], "face": "(001)", "cells_in_the_ending": 1, "outer_planes_before_relaxing": "HfSi, HfSi at 1.3 Å, HfSi at 2.6 Å", "on_the_relaxed_bare_face": "each element's outermost atom lies at a depth of 0.0 Å for Si and 0.1 Å for Hf", "note": "The lattice lengths are the unstrained crystal's, and the bare levels the strained film's.", "bare_work_function_eV": 3.71}, "fit": "3 cells of HfSi(001) on 4 of Sn(100), with [100] along [01-1], in 74.4 Å² and 92 atoms; the film is strained by +0.7% and −4.5% in the plane and +1.0% along its normal", "values": {"work_of_separation_J_per_m2": 1.78, "shortest_distance_across_A": 2.78, "contact_potential_eV": -0.36}, "standard_errors": {}, "definitions": {"work_of_separation_J_per_m2": "The energy to part the interface into two relaxed slabs, with the film still strained.", "shortest_distance_across_A": "The shortest distance between an atom of the substrate and one of the film.", "contact_potential_eV": "The film's work function less the substrate's, on the bare faces that join."}, "search": ["the learned potential PET-MAD, with D3's dispersion, relaxed 32 placings, and has a work of separation of 1.89 J/m² for this one", "Sn ends, before relaxing and in one cell of its face, in Sn₂, Sn₂ at 2.9 Å", "HfSi ends, before relaxing and in one cell of its face, in HfSi, HfSi at 1.3 Å, HfSi at 2.6 Å"], "other_endings": [], "bonding": "shortest distance across 2.78 Å (Si–Sn, the film's atom first); contacts within 1.17 times their covalent radii and 0.7 Å of both atoms' shortest: Si–Sn 4.0 per nm² at 2.78–2.88 Å, Hf–Sn 18.8 per nm² at 2.98–3.44 Å", "structure": {"cell_A": [[3.185, 5.836, 0.0], [-9.556, 5.836, 0.0], [0.0, 0.0, 35.84]], "symbols": "Sn Sn Sn Sn Sn Sn Sn Sn Sn Sn Sn Sn Sn Sn Sn Sn Sn Sn Sn Sn Sn Sn Sn Sn Sn Sn Sn Sn Sn Sn Sn Sn Hf Si Si Hf Hf Si Si Hf Hf Si Si Hf Hf Si Si Hf Hf Si Si Hf Hf Si Si Hf Hf Si Si Hf Hf Si Si Hf Hf Si Si Hf Hf Si Si Hf Hf Si Si Hf Hf Si Si Hf Hf Si Si Hf Hf Si Si Hf Hf Si Si Hf", "substrate_atoms": 32, "positions_from_the_learned_potential_A": [[-3.62, 8.76, 6.63], [-6.81, 5.84, 6.67], [-5.42, 5.84, 9.39], [-4.95, 8.75, 9.37], [-3.76, 8.78, 12.1], [-6.5, 5.86, 12.35], [-5.6, 5.86, 15.69], [-5.15, 8.56, 14.68], [-3.62, 2.92, 6.63], [-3.62, 5.84, 6.67], [-2.24, 5.84, 9.39], [-1.76, 8.75, 9.37], [-3.88, 2.93, 12.34], [-3.41, 5.86, 12.18], [-2.43, 5.78, 15.02], [-1.98, 8.86, 15.03], [-6.81, 8.76, 6.63], [2.75, 5.84, 6.67], [-8.61, 5.84, 9.39], [1.42, 2.92, 9.37], [-7.23, 8.78, 12.38], [3.07, 5.81, 12.33], [-8.61, 5.76, 15.16], [1.1, 2.89, 15.43], [-0.44, 2.92, 6.63], [-0.44, 5.84, 6.67], [0.95, 5.84, 9.39], [-1.76, 2.92, 9.37], [-0.81, 2.88, 12.34], [-0.23, 5.82, 12.24], [0.84, 5.97, 15.0], [-1.93, 3.05, 15.85], [-5.74, 6.25, 29.09], [-8.21, 5.66, 29.21], [-6.55, 8.65, 28.1], [-4.06, 9.35, 27.9], [-7.74, 6.48, 26.58], [-5.24, 7.17, 26.55], [-6.84, 4.24, 25.32], [-6.15, 9.4, 25.28], [-5.65, 6.39, 23.97], [-8.15, 5.71, 23.9], [-6.56, 8.63, 22.71], [-4.06, 9.31, 22.65], [-7.74, 6.47, 21.36], [-5.24, 7.16, 21.29], [-6.83, 4.25, 20.06], [-6.15, 9.4, 20.03], [-5.65, 6.41, 18.73], [-8.15, 5.75, 18.65], [-6.53, 8.56, 17.44], [-4.04, 9.44, 17.32], [0.63, 2.35, 29.09], [-1.84, 1.77, 29.21], [-0.18, 4.76, 28.1], [2.31, 5.46, 27.9], [-1.37, 2.59, 26.58], [1.13, 3.28, 26.55], [-0.47, 0.35, 25.32], [0.22, 5.5, 25.28], [0.72, 2.5, 23.97], [-1.78, 1.82, 23.9], [-0.19, 4.74, 22.71], [2.31, 5.42, 22.65], [-1.38, 2.59, 21.34], [1.13, 3.26, 21.3], [-0.46, 0.35, 20.1], [0.22, 5.51, 20.04], [0.74, 2.53, 18.73], [-1.76, 1.81, 18.65], [-0.23, 4.71, 17.49], [2.29, 5.32, 17.48], [-2.55, 4.3, 29.09], [-5.03, 3.72, 29.21], [-3.36, 6.71, 28.1], [-0.87, 7.4, 27.9], [-4.56, 4.53, 26.58], [-2.05, 5.22, 26.55], [-3.65, 2.29, 25.32], [-2.97, 7.45, 25.28], [-2.47, 4.45, 23.97], [-4.97, 3.76, 23.9], [-3.37, 6.68, 22.71], [-0.88, 7.37, 22.65], [-4.56, 4.52, 21.34], [-2.06, 5.22, 21.29], [-3.64, 2.3, 20.06], [-2.97, 7.46, 20.03], [-2.47, 4.48, 18.72], [-4.96, 3.77, 18.64], [-3.43, 6.72, 17.45], [-0.88, 7.33, 17.37]], "relaxed_positions_A": [[-3.62, 8.76, 6.63], [-6.81, 5.84, 6.67], [-5.42, 5.84, 9.39], [-4.95, 8.75, 9.37], [-3.74, 8.82, 12.05], [-6.54, 5.88, 12.41], [-5.69, 5.95, 15.79], [-5.06, 8.59, 14.63], [-3.62, 2.92, 6.63], [-3.62, 5.84, 6.67], [-2.24, 5.84, 9.39], [-1.76, 8.75, 9.37], [-3.88, 2.96, 12.37], [-3.45, 5.89, 12.17], [-2.47, 5.89, 15.0], [-1.92, 8.93, 15.07], [-6.81, 8.76, 6.63], [2.75, 5.84, 6.67], [-8.61, 5.84, 9.39], [1.42, 2.92, 9.37], [-7.24, 8.79, 12.45], [3.02, 5.84, 12.31], [-8.71, 5.73, 15.13], [1.07, 2.9, 15.52], [-0.44, 2.92, 6.63], [-0.44, 5.84, 6.67], [0.95, 5.84, 9.39], [-1.76, 2.92, 9.37], [-0.8, 2.91, 12.29], [-0.22, 5.85, 12.25], [0.76, 5.96, 15.05], [-2.03, 3.16, 15.84], [-5.73, 6.23, 29.18], [-8.2, 5.65, 29.31], [-6.54, 8.64, 28.19], [-4.05, 9.33, 27.99], [-7.73, 6.46, 26.67], [-5.23, 7.16, 26.65], [-6.83, 4.23, 25.42], [-6.14, 9.38, 25.38], [-5.64, 6.38, 24.07], [-8.14, 5.69, 24.0], [-6.55, 8.61, 22.81], [-4.05, 9.3, 22.74], [-7.73, 6.43, 21.43], [-5.23, 7.13, 21.36], [-6.83, 4.22, 20.13], [-6.15, 9.38, 20.09], [-5.63, 6.4, 18.81], [-8.14, 5.72, 18.67], [-6.53, 8.54, 17.48], [-4.03, 9.4, 17.34], [0.64, 2.34, 29.18], [-1.83, 1.76, 29.31], [-0.17, 4.75, 28.19], [2.32, 5.44, 27.99], [-1.36, 2.57, 26.67], [1.14, 3.26, 26.65], [-0.46, 0.33, 25.42], [0.23, 5.49, 25.38], [0.73, 2.49, 24.07], [-1.77, 1.8, 24.0], [-0.18, 4.72, 22.81], [2.32, 5.41, 22.74], [-1.38, 2.55, 21.42], [1.13, 3.24, 21.37], [-0.45, 0.33, 20.17], [0.23, 5.48, 20.1], [0.78, 2.5, 18.83], [-1.74, 1.79, 18.68], [-0.25, 4.65, 17.53], [2.28, 5.3, 17.53], [-2.54, 4.29, 29.18], [-5.02, 3.7, 29.31], [-3.35, 6.69, 28.19], [-0.87, 7.39, 27.99], [-4.55, 4.52, 26.67], [-2.04, 5.21, 26.65], [-3.64, 2.28, 25.42], [-2.96, 7.44, 25.38], [-2.46, 4.43, 24.07], [-4.96, 3.75, 24.0], [-3.37, 6.67, 22.81], [-0.87, 7.35, 22.74], [-4.56, 4.49, 21.42], [-2.06, 5.19, 21.36], [-3.64, 2.27, 20.13], [-2.95, 7.43, 20.09], [-2.46, 4.46, 18.8], [-4.95, 3.76, 18.68], [-3.42, 6.68, 17.49], [-0.87, 7.3, 17.42]], "largest_force_eV_per_A": 0.024}, "notes_on_the_results": {"warnings": ["In the joined cell, through much of the slab of Sn, some distances between neighbours have changed by about 0.3 Å beyond any strain, so it may no longer have the structure that is named."]}, "run_times": ["structure search with the learned potential PET-MAD and D3 (92 atoms): 102 s on 16 vCPUs (Intel Xeon).", "r²SCAN+rVV10 relaxation of a slab in our DFT code, 3 runs (32 to 92 atoms): 29 to 311 s each on 16 vCPUs (AMD EPYC).", "r²SCAN+rVV10 single point of a slab in our DFT code, 3 runs (32 to 92 atoms): 51 to 271 s each on 16 vCPUs (AMD EPYC, Intel Xeon)."]}